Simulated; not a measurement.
{"formula": "C8H7O2RbTe", "space_group": "P2_1/c", "property": "refractive index and optical absorption", "method": {"name": "r²SCAN+rVV10 by independent particles, moved to HSE06's gap, without excitons, local fields, phonons or spin–orbit coupling", "program": "dft", "known_error": "In our tests on 54 crystals with direct gaps over 1.2 eV, it missed the refractive index measured below the gap by 3% on average, while Abbe numbers were about a quarter too high, and absorption near the edge was often only half the measured."}, "notes": ["Local fields would lower the index and the absorption most for light polarised perpendicular to its layers. In our tests on four layered semiconductors, that index less the one within the layers was 0.2 to 0.6 too high, so a large birefringence may be half the real one, and a small one many times too small or of the wrong sign. If p, d or f levels of Te form a band edge, spin–orbit coupling mixes them, which can brighten a weak or forbidden transition, though not one that parity forbids, and can shrink the spread between polarisations.", "The onsets share the error of HSE06's gap. In our tests on 150 semiconductors to which it gave 1 to 4 eV, HSE06 missed the measured gap by 0.3 eV on average, and was up to about 1 eV too narrow in ionic ones.", "Coordinates of k are in the reciprocal axes of the conventional cell.", "The remaining notes are on the crystal's structure and ground state.", "The gap in r²SCAN+rVV10 is typically 20 to 30% too narrow, by our tests."], "structure": {"cell": {"a": 5.312, "b": 7.883, "c": 22.956, "beta": 95.85}, "sites": [["Rb", "4e", 0.2026, 0.2293, 0.0096], ["H", "4e", 0.1327, 0.712, 0.197], ["H", "4e", 0.1303, 0.251, 0.7232], ["H", "4e", 0.196, 0.6471, 0.105], ["H", "4e", 0.371, 0.721, 0.5606], ["H", "4e", 0.4324, 0.7131, 0.6387], ["H", "4e", 0.4592, 0.4768, 0.2274], ["H", "4e", 0.499, 0.6738, 0.3126], ["C", "4e", 0.0074, 0.1882, 0.806], ["C", "4e", 0.0382, 0.0821, 0.8547], ["C", "4e", 0.1589, 0.1669, 0.7606], ["C", "4e", 0.218, 0.5499, 0.3571], ["C", "4e", 0.2588, 0.6604, 0.4095], ["C", "4e", 0.2876, 0.7294, 0.6018], ["C", "4e", 0.3394, 0.0386, 0.7626], ["C", "4e", 0.3633, 0.5707, 0.3103], ["O", "4e", 0.1052, 0.5949, 0.5994], ["O", "4e", 0.2798, 0.597, 0.4592], ["Te", "4e", 0.2647, 0.5752, 0.8942]], "relaxed_in": "r²SCAN+rVV10", "starting_structure": "a measured one from the Crystallography Open Database"}, "values": {"refractive_index_at_long_wavelengths": 1.9, "electronic_permittivity": 3.6, "refractive_index_at_589_nm": 2.01, "refractive_index_at_589_nm_by_polarisation": {"at 16° from a": 1.8, "at 10° from c": 2.0, "along b": 2.2}, "birefringence_at_long_wavelengths": 0.297, "birefringence_at_589_nm": 0.409, "abbe_number": null, "onset_of_direct_absorption_at_1_per_μm_eV": 2.75, "onset_above_band_gap_eV": 0.11, "onset_of_direct_absorption_at_10_per_μm_eV": 3.4, "direct_absorption_at_589_nm_per_μm": 0, "efficiency_of_an_ideal_solar_cell_0.5_μm_thick_by_direct_absorption_percent": 7.4}, "ground_state": {"method": "r²SCAN+rVV10", "program": "dft", "energy_above_hull_meV_per_atom": 238, "magnetic_order": "none"}, "notes_on_the_results": {"notes": ["Every transition is moved up by 0.71 eV, which makes the least direct gap 2.74 eV, as in HSE06. The band gap in HSE06 is 2.64 eV, and without phonons nothing is absorbed between the two.", "The transition across r²SCAN+rVV10's least direct gap, at the zone-boundary point k = (0.5, 0, 0), is weak: its Kane energy 2|p|²/m is 0.07 eV, as a mean over polarisations. That is summed over the 2 transitions within about 0.03 eV of the lowest. The first transition at that point whose mean Kane energy is 1 eV or more lies 0.90 eV higher.", "Some polarisation reaches 1 per μm at 2.74 eV, and at 3.45 eV all of them do, a spread of 0.71 eV. The first polarisation lies along b and the last perpendicular to the bc plane, 90° apart.", "Up to 10 eV, the mean ε₂, smoothed by 0.1 eV, has 5 peaks, of which the lowest in energy and the most prominent are 0.84 at 2.9 eV, 4.2 at 3.6 eV, 4.8 at 6.3 eV and 1.8 at 8.2 eV.", "The mean index rises by 0.1303 from 656 to 486 nm, for an Abbe number of 7.7, which doesn't count, since the crystal absorbs at or near those wavelengths.", "Sunlight (AM1.5G) offers 4.6 mA/cm² above the band gap of 2.64 eV, of which a film 500 nm thick on a mirror, with no reflection at its front, absorbs 3.4 by direct transitions. With only the radiative loss of a perfect absorber with that gap, a film's efficiency would be 7.4%.", "Spin–orbit coupling, which is left out, narrows the band gap by 0.07 eV, but hardly changes the least direct one.", "The remaining notes are on the crystal's structure and ground state.", "Its volume ends 6% smaller than in the measured structure from which it began. The calculation leaves out thermal and zero-point expansion."]}, "run_times": {"this_property": ["HSE06 single point with band energies (76 atoms, 8 k-points, bands at 6 k-points): 57 s on 32 vCPUs (AMD EPYC).", "r²SCAN+rVV10 single point with independent-particle optics (76 atoms, 20 k-points, 10-point k-mesh for the optics, 363 bands, k·p interpolation between the k-points): 71 s on 16 vCPUs (AMD EPYC).", "r²SCAN+rVV10 single point with independent-particle optics (76 atoms, 20 k-points, 1 k-point for the optics, 104 empty bands): 47 s on 16 vCPUs (AMD EPYC).", "Together these used 62 vCPU-minutes."]}}